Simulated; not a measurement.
{"formula": "MnPd14Zn", "space_group": "Amm2", "property": "relaxed structure and formation energy", "method": {"name": "r²SCAN", "program": "dft", "known_error": "On magnetic metals in our tests, it missed measured formation enthalpies by 0.08 eV per atom and volumes by 2% on average. Its competing phases and elements may have used any of our builds. Put on one zero, their energies agreed within 0.13 meV per atom in nine of ten, but about one magnetic run in fifty ended in another state."}, "notes": ["A learned potential took the relaxation's first steps, and DFT finished it. No distortion of lower symmetry was looked for, except any that an order of spins or orbitals brings, so the crystal may be unstable against one.", "The hull is built from a list of measured and predicted phases of these elements, in the same method. Most of those were relaxed by a learned potential and then loosely by DFT, which in a few left the potential's cell as it was.", "In our tests the cohesive energies of 22 transition metals missed by 0.4 eV per atom on average, and a compound carries its elements' errors in proportion.", "The states at the Fermi level are averaged over about 0.1 eV.", "A label such as Pd1 counts that element's sites, in the structure's order.", "The formation energy is relative to antiferromagnetic δ-Mn (lower in r²SCAN than its usual form), fcc Pd (ferromagnetic in r²SCAN, unlike the real metal; the moments lower that metal by about 10 meV per Pd atom) and hcp Zn.", "Our list of phases has no other structure of this formula, so none was compared.", "r²SCAN can give a metal moments that are too large, or that the real one lacks, and can choose the wrong order."], "structure": {"cell": {"a": 9.013, "b": 5.563, "c": 9.478}, "sites": [["Mn", "2a", 0, 0, 0], ["Pd", "2b", 0.5, 0, 0.1604], ["Pd", "2b", 0.5, 0, 0.6602], ["Pd", "4c", 0.2476, 0, 0.3302], ["Pd", "4c", 0.2488, 0, 0.8303], ["Pd", "4d", 0, 0.25, 0.2527], ["Pd", "4e", 0.5, 0.2499, 0.4112], ["Pd", "8f", 0.242, 0.249, 0.5781], ["Zn", "2a", 0, 0, 0.501]], "relaxed_in": "r²SCAN", "before_relaxation": {"source": "a calculated one from the Alexandria database", "space_group": "Amm2", "cell": {"a": 9.1, "b": 5.613, "c": 9.543}, "sites": [["Mn", "2a", 0, 0, 0], ["Pd", "2b", 0.5, 0, 0.1577], ["Pd", "2b", 0.5, 0, 0.6575], ["Pd", "4c", 0.2482, 0, 0.3292], ["Pd", "4c", 0.2482, 0, 0.8293], ["Pd", "4d", 0, 0.2497, 0.2535], ["Pd", "4e", 0.5, 0.2499, 0.4083], ["Pd", "8f", 0.2415, 0.2496, 0.5771], ["Zn", "2a", 0, 0, 0.5012]]}}, "values": {"formation_energy_eV_per_atom": -0.158, "energy_above_hull_meV_per_atom": 34, "cohesive_energy_eV_per_atom": 4.04, "band_gap_eV": 0.0, "states_at_fermi_level_per_eV_per_atom": 1.06, "unenhanced_sommerfeld_coefficient_mJ_per_K2_per_mol_of_atoms": 2.5, "density_g_per_cm3": 11.25, "volume_Å3_per_atom": 14.85, "magnetic_order": "ferromagnetic", "kind_of_order_is_decided_in_this_method": true, "net_moment_μB_per_formula_unit": 8.25, "dimensions_of_bonding": 3, "is_polar": true, "nearest_neighbours_Å": {"Mn–Pd": 2.69, "Pd–Zn": 2.69, "Pd–Pd": 2.73}, "neighbours": {"Mn": "10 Pd at 2.69 to 2.77 Å and 2 Zn at 2.78 Å [anticuboctahedron]", "Pd1, Pd2 and Pd6": "12 Pd at 2.74 to 2.82 Å [anticuboctahedron]", "Pd3": "11 Pd at 2.73 to 2.79 Å and 1 Zn at 2.76 Å [cuboctahedron]", "Pd4": "11 Pd at 2.73 to 2.78 Å and 1 Mn at 2.76 Å [cuboctahedron]", "Pd5": "2 Mn at 2.73 and 2.77 Å, 8 Pd (2 at 2.73, 4 at 2.74 and 2 at 2.78 Å) and 2 Zn at 2.73 and 2.76 Å [anticuboctahedron]", "Pd7": "1 Zn at 2.69 Å, 1 Mn at 2.69 Å and 10 Pd at 2.73 to 2.82 Å [cuboctahedron]", "Zn": "10 Pd (4 at 2.69, 2 at 2.73 and 4 at 2.76 Å) and 2 Mn at 2.78 Å [anticuboctahedron]"}, "lowest_mixture_of_other_formulas": [{"formula": "MnPd7", "space_group": "Fm-3m", "share_of_atoms": 0.5, "formation_energy_eV_per_atom": -0.198, "structure_is_from": "OQMD"}, {"formula": "Pd8Zn", "space_group": "I4/mmm", "share_of_atoms": 0.469, "formation_energy_eV_per_atom": -0.166, "structure_is_from": "OQMD"}, {"formula": "Pd2Zn", "space_group": "Pnma", "share_of_atoms": 0.031, "formation_energy_eV_per_atom": -0.48, "structure_is_from": "the Materials Project"}], "energy_above_that_mixture_meV_per_atom": 34}, "run_times": {"relaxation_and_ground_state": ["The learned potential PET-OMat, first guess at the structure, which DFT may not use (16 atoms): 15 s on 4 vCPUs (AMD EPYC).", "r²SCAN single point (16 atoms, 48 k-points, spin-polarised): 47 s on 4 vCPUs (Intel Xeon).", "r²SCAN single point, 13 runs (spin-polarised): from 26 s (16 atoms, 240 k-points, light settings) to 5.0 min (64 atoms, 64 k-points, light settings) on 16 vCPUs, summing to 27 min.", "r²SCAN relaxation, 2 runs (spin-polarised, 4 steps): 32 s (16 atoms, 180 k-points) and 2.7 min (32 atoms, 80 k-points) on 16 vCPUs.", "r²SCAN single point with band energies (16 atoms, 960 k-points, bands at 188 k-points, spin-polarised): 3.9 min on 16 vCPUs (Intel Xeon).", "Together these used 9.2 vCPU-hours."]}}